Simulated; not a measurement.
{"formula": "LaIrSiN", "space_group": "P4/nmm", "property": "plasma frequency and Fermi velocity", "method": {"name": "r²SCAN", "program": "The DFT code and BoltzTraP2 26.3.1", "known_error": "In our tests on 28 metals, its plasma frequencies missed the measured ones by 13% in the median and were mostly too high, most of all in the magnets Fe and FeSn, at 1.7 and 2.6 times the measured."}, "notes": ["BoltzTraP2 interpolated the bands from 160 irreducible k-points. The sums over the Fermi surface are at 300 K, without spin–orbit coupling. The plasma frequency is Drude's, unscreened. All electrons are taken to have one mean free path λ, which isn't calculated. Correlations that make electrons heavier are left out."], "values": {"plasma_frequency_eV": 3.84, "rms_fermi_velocity_1e5_m_per_s": 6.01, "resistivity_times_mean_free_path_1e-16_ohm_m2": 20.3, "lowest_plasma_frequency_eV": 3.76, "highest_plasma_frequency_eV": 4.01, "resistivity_times_mean_free_path_along_best_axis_1e-16_ohm_m2": 20.1, "resistivity_times_mean_free_path_along_worst_axis_1e-16_ohm_m2": 20.4}, "structure": {"origin_choice": 2, "cell": {"a": 4.019, "c": 8.21}, "sites": [["La", "2c", 0.25, 0.25, 0.3385], ["Ir", "2a", 0.75, 0.25, 0], ["Si", "2c", 0.25, 0.25, 0.8469], ["N", "2c", 0.25, 0.25, 0.634]], "relaxed_in": "r²SCAN", "starting_structure": "a calculated one from the Alexandria database"}, "ground_state": {"method": "r²SCAN", "program": "dft", "energy_above_hull_meV_per_atom": 0, "magnetic_order": "none"}, "notes_on_the_results": {"notes": ["The plasma frequency is 3.76 eV in the ab plane and 4.01 along c, with a root mean square of 3.84. On their own k-mesh, these sums have 0.26 states per eV and atom at the Fermi level.", "The resistivity times λ is 20.4 × 10⁻¹⁶ Ω m² in the ab plane and 20.1 along c, with a harmonic mean of 20.3."]}, "run_times": {"this_property": ["r²SCAN single point with band energies, 2 runs (8 atoms, 384 k-points): 15 s (bands at 65 k-points) and 19 s (bands at 160 k-points) on 4 vCPUs (AMD EPYC).", "r²SCAN single point with band energies (8 atoms, 384 k-points, bands at 320 k-points): 11 s on 16 vCPUs (AMD EPYC).", "BoltzTraP2, band interpolation and Boltzmann transport, 2 runs (8 atoms, 4 bands): 3 s (65 irreducible k-points) and 5 s (160 irreducible k-points) on 4 vCPUs (AMD EPYC).", "Together these used 5.7 vCPU-minutes."]}}